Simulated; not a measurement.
{"formula": "Hg3Tl6SeS2", "space_group": "C2/m", "property": "plasma frequency and Fermi velocity", "method": {"name": "r²SCAN+rVV10", "program": "The DFT code and BoltzTraP2 26.3.1", "known_error": "In our tests on 28 metals, its plasma frequencies missed the measured ones by 13% in the median and were mostly too high, most of all in the magnets Fe and FeSn, at 1.7 and 2.6 times the measured."}, "notes": ["BoltzTraP2 interpolated the bands from 185 irreducible k-points. The sums over the Fermi surface are at 300 K, without spin–orbit coupling. The plasma frequency is Drude's, unscreened. All electrons are taken to have one mean free path λ, which isn't calculated. Correlations that make electrons heavier are left out."], "values": {"plasma_frequency_eV": 2.71, "rms_fermi_velocity_1e5_m_per_s": 6.79, "resistivity_times_mean_free_path_1e-16_ohm_m2": 48.2, "lowest_plasma_frequency_eV": 2.56, "highest_plasma_frequency_eV": 2.97, "resistivity_times_mean_free_path_along_best_axis_1e-16_ohm_m2": 41.1, "resistivity_times_mean_free_path_along_worst_axis_1e-16_ohm_m2": 53.8}, "structure": {"cell": {"a": 7.403, "b": 12.785, "c": 7.897, "beta": 107.92}, "sites": [["Hg", "2a", 0, 0, 0], ["Hg", "4g", 0, 0.3424, 0], ["Tl", "4i", 0.2248, 0, 0.7111], ["Tl", "8j", 0.245, 0.3281, 0.7183], ["Se", "2d", 0, 0.5, 0.5], ["S", "4h", 0, 0.1689, 0.5]], "relaxed_in": "r²SCAN+rVV10", "starting_structure": "a calculated one from the Alexandria database"}, "ground_state": {"method": "r²SCAN+rVV10", "program": "dft", "energy_above_hull_meV_per_atom": 52, "magnetic_order": "none"}, "notes_on_the_results": {"notes": ["The plasma frequency is 2.97 eV at 4° from the normal to the ab plane, 2.59 along b and 2.56 at 4° from a, with a root mean square of 2.71. On their own k-mesh, these sums have 0.18 states per eV and atom at the Fermi level.", "The resistivity times λ is 41.1 × 10⁻¹⁶ Ω m² at 3° from the normal to the ab plane, 51.6 along b and 53.8 at 3° from a, with a harmonic mean of 48.2."]}, "run_times": {"this_property": ["r²SCAN+rVV10 single point with band energies, 3 runs (12 atoms, 135 k-points): from 10 s (bands at 185 k-points) to 33 s (bands at 63 k-points) on 16 vCPUs, summing to 69 s.", "BoltzTraP2, band interpolation and Boltzmann transport, 2 runs (12 atoms, 4 bands): 5 s (63 irreducible k-points) and 5 s (185 irreducible k-points) on 4 vCPUs (Intel Xeon).", "Together these used 19 vCPU-minutes."]}}